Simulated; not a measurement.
{"formula": "SbAsTeSe2", "space_group": "R3m", "property": "point defect", "of": {"defect": "Sb on As's site"}, "method": {"name": "HSE06 supercell at one k-point, with the atoms held where r²SCAN+rVV10 left them after a search in PBEsol, and corrected for its size", "program": "VASP 6.6.1, with our DFT code for the band gap and the permittivities, and pydefect 0.10.1 for the correction"}, "notes": ["An electron that might trap itself beside it wasn't sought. Only the nearest neighbours are listed, so longer bonds may be left out.", "The remaining notes are on the crystal's structure and ground state.", "The ground state's two gaps alone don't show whether spin–orbit coupling has inverted the bands.", "Without spin–orbit coupling, a narrow gap in r²SCAN+rVV10 of a compound of Sb, Te, Hg or Tl can be too wide as well as too narrow.", "With spin–orbit coupling a gap in r²SCAN+rVV10 is usually too narrow, unless the bands are inverted, so it needn't be nearer the real one than the gap without."], "caution": "Some of these results are doubtful; see the notes after them.", "values": {"host_band_gap_eV": 0.48, "stable_charges": [0], "transition_levels": []}, "structure": {"cell": {"a": 3.994, "c": 29.117}, "sites": [["Sb", "3a", 0, 0, 0], ["As", "3a", 0, 0, 0.2115], ["Te", "3a", 0, 0, 0.8235], ["Se", "3a", 0, 0, 0.3875], ["Se", "3a", 0, 0, 0.6035]], "relaxed_in": "r²SCAN+rVV10", "starting_structure": "a calculated one, made by putting other elements into a structure from the Materials Project or the Crystallography Open Database and relaxing it with the learned potential PET-OMat"}, "ground_state": {"method": "r²SCAN+rVV10", "program": "our DFT code", "energy_above_hull_meV_per_atom": 6, "magnetic_order": "none"}, "notes_on_the_results": {"notes": ["Charges from +2 to −2 were calculated, in a supercell of 50 atoms whose images lie 10.6 Å apart. There, at one mean-value k-point, away from Γ, VASP relaxed 15 defect structures with PBEsol, and then, with r²SCAN+rVV10, the best at each charge that the defect held. A relaxation stops, often at its first step in the second functional, once it is predicted to gain under 4 meV more in the first or 8 meV in the second, and that gain is counted. One that runs out of steps may have up to 50 meV left. The size correction (after Kumagai and Oba) uses a static permittivity of 20 to over 200 by axis, from our DFT code's perturbation theory with r²SCAN. That functional gives this crystal a direct gap of only 0.30 eV, so the permittivity is a rough one, from a coarse k-mesh that avoids the points of high symmetry.", "VASP then ran HSE06 on one of the defect's structures and on the perfect cell, with the atoms held. Those are the states that were stable in r²SCAN or might become so, and the hybrid hasn't tested any other charge. The valence-band top is the perfect cell's highest level, moved by r²SCAN's step from its k-point to the true top, and the gap of 0.5 eV is HSE06's by our DFT code. These values leave out spin–orbit coupling, which narrows the ground state's gap by 0.13 eV.", "The defect is neutral at every Fermi level, with no level found in the gap. No positive state was found to be stable in the gap. No negative state was found to be stable in the gap.", "Counting from the valence-band top, the study from r²SCAN+rVV10's energies, in the same gap, has no level in the gap.", "At a charge of 0, it has 3 Se at 2.91 Å and 3 Te at 2.94 to 2.98 Å, where As had 3 Te at 2.80 Å and 3 Se at 2.87 Å."], "on_the_method": {"known_error": "This sort of defect wasn't checked systematically, but donors' levels deeper than 0.1 eV were 0.3 eV from measured ones on average, and anion vacancies' 0.5 eV."}}, "run_times": {"this_property": ["Our DFT code, r²SCAN single point, 2 runs (5 atoms): 6 s (100 k-points) and 8 s (392 k-points) on 4 vCPUs (AMD EPYC).", "Our DFT code, r²SCAN single point with band energies, 3 runs (5 atoms, 200 k-points): from 6 s (bands at 3 k-points) to 18 s (bands at 104 k-points) on 4 vCPUs (AMD EPYC), summing to 32 s.", "Our DFT code, HSE06 single point with band energies (5 atoms, 121 k-points, bands at 6 k-points): 71 s on 16 vCPUs (Intel Xeon).", "Our DFT code, r²SCAN single point with band energies (5 atoms, 169 k-points, bands at 4 k-points): 5 s on 4 vCPUs (AMD EPYC 9R45).", "Our DFT code, r²SCAN DFPT permittivity and Born charges with their ground state (5 atoms, 100 k-points): 3.9 min on 4 vCPUs (AMD EPYC 9R45).", "Our DFT code, r²SCAN DFPT Γ-point phonons with their ground state (5 atoms, 100 k-points): 17 min on 4 vCPUs (Intel Xeon Platinum 8375C).", "pydefect, finite-size charge corrections, 12 runs: 2 to 3 s each on 4 vCPUs (AMD EPYC), summing to 34 s.", "Its runs, timed or not, include those on the perfect crystal, and the semilocal search for the defect's structures."]}}